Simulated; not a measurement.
{"formula": "Hf3P2", "space_group": "Pnma", "property": "surface energy and work function", "of": {"face": "(1 0 0)", "termination": "Hf, with P at 0.23 Å beneath it as cut"}, "method": {"name": "r²SCAN on a slab", "program": "dft", "known_error": "In our r²SCAN tests, work functions were 0.2 eV too low on average and up to 0.7 (37 faces of 16 crystals), and five elements' mean surface energies within 21% of measurement; compounds' are untested."}, "notes": ["The surface stress is rough: in our test on one face of a metal, it went from 0.8 to 1.9 N/m with the mesh and the thickness.", "The cut breaks 22.7 Hf–Hf (3.08 to 3.46 Å) and 22.7 Hf–P (2.62 to 3.06 Å) bonds per nm², for the two new faces together.", "The slab is bare and stoichiometric. A learned potential (PET-OMat) chose its cut and starting positions, from which r²SCAN relaxed it. A reconstruction may have been missed, and no other thickness was tried.", "The values leave out spin–orbit coupling."], "values": {"surface_energy_J_per_m2": 1.83, "work_function_eV": 3.97, "tensile_surface_stress_averaged_over_directions_N_per_m": 0.4, "outer_atoms_move_out_from_slab_middle_A": {"Hf": -0.2}}, "structure": {"cell": {"a": 10.174, "b": 3.583, "c": 9.823}, "sites": [["Hf", "4c", 0.0454, 0.25, 0.1269], ["Hf", "4c", 0.216, 0.25, 0.7983], ["Hf", "4c", 0.3745, 0.25, 0.0659], ["P", "4c", 0.307, 0.25, 0.5015], ["P", "4c", 0.4724, 0.25, 0.8222]], "relaxed_in": "r²SCAN", "starting_structure": "a measured one from the Crystallography Open Database", "slab": {"atoms": 40, "thickness_A": 20.3, "surface_cell": {"a": 3.58, "b": 9.82, "gamma": 90.0}}}, "ground_state": {"method": "r²SCAN", "program": "dft", "energy_above_hull_meV_per_atom": 0, "magnetic_order": "none"}, "run_times": {"this_property": ["The learned potential PET-OMat, first guess at the structure, which DFT may not use (20 atoms): 10 s on 4 vCPUs (AMD EPYC).", "The learned potential PET-OMat, screening and relaxations of candidate slabs, 3 runs (at most 112 atoms): from 66 s (1 face) to 3.9 min (13 faces) on 16 vCPUs (AMD EPYC), summing to 6.4 min.", "r²SCAN relaxation in a fixed cell, 3 runs (cell with vacuum): from 73 s (40 atoms, 44 k-points, 5 steps) to 3.4 min (100 atoms, 12 k-points, 5 steps) on 16 vCPUs (AMD EPYC), summing to 6.3 min.", "r²SCAN single point, 3 runs (cell with vacuum): from 74 s (40 atoms, 96 k-points) to 3.5 min (100 atoms, 24 k-points) on 16 vCPUs, summing to 8.2 min.", "r²SCAN single point (20 atoms, 648 k-points): 5 s on one H100 GPU.", "r²SCAN single point, 2 runs (20 atoms, 672 k-points): 2.0 to 5.8 min each on 4 vCPUs.", "Together these used 6.1 vCPU-hours and 5 s of an H100.", "These runs were for 3 cuts of its faces together."]}}